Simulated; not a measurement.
{"formula": "BiOBr", "space_group": "P4/nmm", "property": "the electronic and static permittivities, Born charges and optical vibrations at Γ", "method": {"name": "the dielectric response, starting from the crystal as relaxed in B3LYP", "program": "our DFT code", "run_in": "B3LYP", "by_quantity": ["birefringence: B3LYP, of the electrons alone, at long wavelengths; in size", "refractive index: B3LYP, of the electrons alone, at long wavelengths"], "in_general": "Perturbation theory gives the electronic permittivity and, except in most magnets, the Born charges. Where it can't take the ground state's functional, another stands in. Harmonic vibrations give the ions' part. Against measurements, r²SCAN's electronic permittivity was typically 5% off (HSE06's 2%), at worst 31% high or 66% low, and the top frequency 3%. Across 120 crystals, r²SCAN's static permittivity was typically 4% off below 20, and 21% above. Our DFT code gives the electrons' response and force constants. A repeat uses VASP. Our own scripts take slopes where runs give only forces or Berry phases, impose symmetry and sum rules, find the modes, and apply Gonze and Lee's formulas.", "caveats": ["Those differ slightly, which adds to the error of any difference between the runs, and can by itself fail a check."]}, "caution": "Some of these results are doubtful; see the notes after them.", "values": {"electronic_permittivity": 3.54, "static_permittivity": 97.4, "refractive_index": 1.881, "birefringence": 0.637, "lowest_optical_vibration_at_Γ_in_cm⁻¹": 29, "highest_vibration_at_Γ_without_the_longitudinal_shift_in_cm⁻¹": 503, "highest_vibration_at_Γ_with_the_longitudinal_shift_in_cm⁻¹": 519}, "structure": {"origin_choice": 2, "cell": {"a": 3.957, "c": 13.181}, "sites": [["Bi", "2c", 0.25, 0.25, 0.0951], ["O", "2a", 0.75, 0.25, 0], ["Br", "2c", 0.25, 0.25, 0.7798]], "relaxed_in": "B3LYP", "starting_structure": "a measured one from the Crystallography Open Database"}, "notes_on_the_results": {"notes": ["Our DFT code calculated the response to a field and the vibrations at Γ by perturbation theory in B3LYP, for the relaxed crystal. The field's k-mesh was a little too coarse. So the response is corrected by two thirds of the change that r²SCAN shows from that mesh to a converged one, since HSE06's electronic permittivity changed by about that share in our tests. Uncorrected, its mean is 3.48.", "Electronic permittivity ε∞, with the ions held: 4.28 in the plane of a and b and 2.05 along c, with a mean of 3.54. Well below the gap and above the vibrations, the mean gives a refractive index of 1.881, and the birefringence is 0.637, with the lower index for a field along c.", "Born charges in e, as means over directions: Bi +4.23 (principal values +1.45, +5.62 and +5.62), O −2.69 (principal values −3.55, −3.55 and −0.97), Br −1.54 (principal values −2.07, −2.07 and −0.49).", "Static permittivity, with the ions free and the cell held: 145 in the plane of a and b and 2.35 along c, with a mean of 97.4. Of the 93.8 that the ions add to the mean, 89.7 comes from the vibration at 29 cm⁻¹ (kinetic energy 70% Br and 29% Bi). The polar vibrations' mean frequency, weighted by what each adds and taken over inverse squares, is 30 cm⁻¹.", "Optical vibrations at Γ, without the longitudinal shift, in cm⁻¹: 29* (×2), 40 (×2), 69 (×2), 97, 119*, 162, 243* (×2), 367, 419 (×2), 503*. Those marked * are infrared-active. The lowest one's kinetic energy is 70% Br and 29% Bi, and the highest one's 94% O. With the field that a long polar wave brings, the highest frequency in any direction is 519 cm⁻¹."], "on_the_method": {"caveats": ["Our DFT code calculated the response to a field and the vibrations at Γ by perturbation theory in B3LYP, for the relaxed crystal. The field's k-mesh was a little too coarse. So the response is corrected by two thirds of the change that r²SCAN shows from that mesh to a converged one, since HSE06's electronic permittivity changed by about that share in our tests.", "Its layers, chains or molecules are all but unbound in this functional, so its volume probably depends on where the relaxation stopped."]}}, "run_times": {"this_calculation": ["Our DFT code, B3LYP DFPT Γ-point phonons with their ground state (6 atoms, 50 k-points): 4.5 min on 32 vCPUs (Intel Xeon).", "Our DFT code, B3LYP single point (6 atoms, 16 k-points): 4 s on 16 vCPUs (AMD EPYC).", "Our DFT code, B3LYP DFPT permittivity and Born charges with their ground state (6 atoms, 16 k-points): 41 s on 16 vCPUs (AMD EPYC).", "Our DFT code, r²SCAN DFPT permittivity and Born charges with their ground state (6 atoms, 16 k-points): 15 s on 4 vCPUs (AMD EPYC).", "Our DFT code, r²SCAN DFPT permittivity and Born charges with their ground state (6 atoms, 50 k-points, 50-point k-mesh for the density and further k-points of its own for the field's response): 14 s on 4 vCPUs (AMD EPYC).", "Together these used 2.6 vCPU-hours."]}}